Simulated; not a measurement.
{"formula": "Er3CuSnS7", "space_group": "P6_3", "property": "point defect", "of": {"defect": "Sn vacancy"}, "method": {"name": "HSE06 supercell at one k-point, with the atoms held where r²SCAN left them after a search in PBEsol, and corrected for its size", "program": "VASP 6.6.1, with our DFT code for the band gap and the permittivities, and pydefect 0.10.1 for the correction", "known_error": "This sort of defect wasn't checked systematically, but donors' levels deeper than 0.1 eV were 0.3 eV from measured ones on average, and anion vacancies' 0.5 eV; it binds localised holes less deeply than our study in r²SCAN, by up to 2 eV in the widest gaps."}, "notes": ["Charges from +2 to −4 were calculated, in a supercell of 48 atoms whose images lie 9.6 Å apart. There, at one mean-value k-point, away from Γ, VASP relaxed 44 defect structures with PBEsol, and then, with r²SCAN, the best at each charge that the defect held. A relaxation stops, often at its first step in the second functional, once it is predicted to gain under 4 meV more in the first or 8 meV in the second, and that gain is counted. One that runs out of steps may have up to 50 meV left. The size correction (after Kumagai and Oba) uses a static permittivity of 14.8 to 16.1 by axis.", "At a charge of −2 or above, the vacancy's holes can bond the anions around it in many ways. So further starting structures brought those anions together, or moved one towards the empty site. The most promising new structures, if any, were also relaxed in r²SCAN, and count where it finds them clearly lower. A still lower one isn't ruled out.", "The remaining notes are on the crystal's structure and ground state.", "Er is calculated as trivalent, with its 4f electrons held in the core, so their moment and levels are left out. Its PAW file is pslibrary's, regenerated with an added f projector that was set by agreement with VASP.", "r²SCAN puts Cu's and Ag's filled d levels too high, so such a compound's gap is typically 0.6 to 1.1 eV too narrow, and can close.", "The ground state's values with spin–orbit coupling are our DFT code's without it, plus the changes that VASP finds in r²SCAN, since our DFT code can't add it with our PAW files that hold 4f electrons in the core."], "caution": "Some of these results are doubtful; see the notes after them.", "structure": {"cell": {"a": 9.634, "c": 6.234}, "sites": [["Er", "6c", 0.1553, 0.3604, 0], ["Cu", "2a", 0, 0, 0.1217], ["Sn", "2b", "1/3", "2/3", 0.4358], ["S", "2b", "1/3", "2/3", 0.8182], ["S", "6c", 0.0817, 0.5592, 0.2521], ["S", "6c", 0.1191, 0.2628, 0.5859]], "relaxed_in": "r²SCAN", "starting_structure": "a calculated one from the Materials Project"}, "values": {"host_band_gap_eV": 2.48, "stable_charges": null, "transition_levels": [{"charges": "+2/0", "above_valence_band_eV": null, "below_conduction_band_eV": null}, {"charges": "0/-2", "above_valence_band_eV": null, "below_conduction_band_eV": null}, {"charges": "-2/-4", "above_valence_band_eV": 1.89, "below_conduction_band_eV": 0.59}]}, "ground_state": {"method": "r²SCAN", "program": "our DFT code", "energy_above_hull_meV_per_atom": 31, "magnetic_order_without_4f_moments": "none"}, "notes_on_the_results": {"notes": ["VASP then ran HSE06 on five of the defect's structures and on the perfect cell, with the atoms held. Those are the states that were stable in r²SCAN or might become so, and the hybrid hasn't tested any other charge. The valence-band top is the perfect cell's highest level, moved by r²SCAN's step from its k-point to the true top, and the gap of 2.5 eV is HSE06's by our DFT code. These values leave out spin–orbit coupling, which narrows the ground state's gap by 0.02 eV. The 4f electrons of Er are held in the core, so any band edge, level or trapping that they would bring is left out.", "As the Fermi level rises through the gap, the defect's charge seems to go from +2 to 0, then −2, then −4. (+2/0) isn't settled: at a charge of +1, its electron might trap itself in so polar a crystal, and no distortion that would trap it was calculated. Whatever that state's energy, the charges +2 and 0 cross 0.85 eV above the valence-band top and 1.63 eV below the conduction-band bottom. The charge of 0 may not be stable at all, since the state at a charge of +1 may lie lower. (0/−2) isn't settled: at a charge of −1, its hole might trap itself in so polar a crystal, and no distortion that would trap it was calculated. Whatever that state's energy, the charges 0 and −2 cross 1.35 eV above the valence-band top and 1.13 eV below the conduction-band bottom. The charge of 0 may not be stable at all, since the state at a charge of −1 may lie lower. (−2/−4) lies 1.89 eV above the valence-band top and 0.59 eV below the conduction-band bottom. It takes more than one electron at once (negative U), and there the charge −3 lies 0.48 eV higher.", "Counting from the valence-band top, the study from r²SCAN's energies, in the same gap, has (+2/0) unsettled at 0.78 eV; (0/−2) unsettled at 1.26 eV; (−2/−3) unsettled at 1.60 eV; (−3/−4) at 1.93 eV. That study's energy at a charge of −3 isn't plain r²SCAN's, whose self-interaction tends to spread a carrier. The trapped hole's energy is taken from its orbital, as calculated in the same structure without that carrier.", "At a charge of −4, its 4 nearest S (at first 2.39 Å away) move by under 0.05 Å on average. At a charge of −2, its 4 nearest S (at first 2.39 Å away) move by up to 0.2 Å outwards and 0.7 Å inwards, and two S have formed a bond of 2.10 Å. At a charge of 0, one S atom nearby moves 1.9 Å, into the empty site, and then has 2 S at 2.08 Å. At a charge of +2, one S atom nearby moves 2.6 Å, into the empty site, and then has 3 S at 2.08 Å.", "With self-interaction taken out, the study in r²SCAN traps a hole 1.93 eV from the valence-band top, at a charge of −3. Methods can differ by half an eV or more on such a carrier, even on one structure.", "At a charge of +2 it has in effect become S on Sn's site beside a vacancy of S. No barrier to that change was calculated, so a plain vacancy may persist, with other levels. Only the nearest neighbours are listed, so longer bonds may be left out.", "The study in r²SCAN has these doubts, which the hybrid hasn't tested. With the Fermi level at the conduction-band bottom, Er on Sn's site and a distant vacancy of Er together cost 0.7 eV less, so there this vacancy may turn into such a pair.", "HSE06 often makes so wide a gap too narrow, by a few tenths of an eV or, in the widest, by over 2 eV, so levels may lie further from one edge or both than is given, and one just inside the true gap may be missed."]}, "run_times": {"this_property": ["Our DFT code, r²SCAN single point (24 atoms, 36 k-points): 29 s on 4 vCPUs (Intel Xeon).", "Our DFT code, HSE06 single point with band energies (24 atoms, 36 k-points, bands at 2 k-points): 4.6 min on 16 vCPUs (AMD EPYC).", "Our DFT code, r²SCAN single point with band energies (24 atoms, 45 k-points, bands at 4 k-points): 57 s on 4 vCPUs (Intel Xeon).", "Our DFT code, r²SCAN DFPT Γ-point phonons, permittivity and Born charges with their ground state (24 atoms, 45 k-points, 288-point k-mesh for the field's response in a reduced basis): 19 min on 16 vCPUs (AMD EPYC).", "pydefect, finite-size charge corrections, 52 runs: 1 to 6 s each on 4 vCPUs, summing to 2.2 min.", "Its runs, timed or not, include those on the perfect crystal, and the semilocal search for the defect's structures."]}}